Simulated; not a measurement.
{"formula": "LaZrAl4", "space_group": "F-43m", "property": "optical response and colour of a metal", "method": {"name": "r²SCAN", "program": "dft", "known_error": "In our tests on 21 metals, its reflectance near 633 nm missed the measured one by 4 percentage points in the median, but by 19 to 28 in copper, TiN and AuAl₂, and in an earlier test by 38 in VN."}, "notes": ["The spectrum is that of independent particles, without local fields or spin–orbit coupling. The free electrons' damping isn't calculated, but taken as 0.1 eV. The transitions between bands are smeared by 0.1 eV, and their lifetimes, which would smooth peaks and dips, are left out.", "A reflectance is a flat surface's at normal incidence, and the colour is that of its mirror reflection in daylight. They and ε are means over polarisations. The film is free-standing and has that mean ε, and the sunlight is AM1.5G. The sphere is far smaller than the wavelength, and a value for a range is a mean over photon energy. The dip is the lowest clear local minimum from 390 to 750 nm, and its place is only rough.", "r²SCAN misplaces the f levels of La, so the transitions from or to them are unreliable.", "The lowest plasmon is taken as the first energy at which ε₁ rises through zero with an ε₂ under 2, or under 5 if that zero is sharp. The strongest peak of energy loss can lie far higher. Over 8 eV ε₁ often grazes zero, so the plasmon can be many eV wide, and another zero could have counted. Its energy hasn't been tested against measurement."], "structure": {"cell": {"a": 7.842}, "sites": [["La", "4a", 0, 0, 0], ["Zr", "4c", 0.25, 0.25, 0.25], ["Al", "16e", 0.6247, 0.6247, 0.6247]], "relaxed_in": "r²SCAN", "starting_structure": "a calculated one from the Alexandria database"}, "values": {"unscreened_plasma_energy_of_free_electrons_eV": 2.69, "lowest_plasmon_eV": 14.36, "interband_onset_eV": null, "reflectance_percent": {"450 nm": 62, "550 nm": 58, "633 nm": 60, "650 nm": 59}, "permittivity_at_633_nm": {"ε1": 3.8, "ε2": 33}, "dip_in_reflectance": {"wavelength_nm": 520, "reflectance_percent": 57}, "interband_ε2": {"0.5 eV": 64, "0.75 eV": 39, "1 eV": 32, "1.25 eV": 34, "1.5 eV": 40, "2 eV": 33, "3 eV": 19, "5 eV": 9.4}, "colour_CIELAB": {"L*": 81, "a*": 3, "b*": -3, "C*": 4}, "sunlight_absorbed_by_an_opaque_piece_percent": 40, "daylight_through_a_10_nm_film_percent": 15, "absorption_of_a_small_sphere_in_water_um2_per_um3": {"400 to 700 nm": 10, "700 to 1350 nm": 3.2}, "mean_interband_ε2_from_800_to_2500_nm": 39}, "ground_state": {"method": "r²SCAN", "program": "dft", "energy_above_hull_meV_per_atom": 119, "magnetic_order": "none"}, "notes_on_the_results": {"notes": ["The mean ε₁ first rises through zero at 0.25 eV, but with an ε₂ of 80 that is too damped to count as a plasmon. The lowest zero that is sharp, or has little loss, is the plasmon at 14.36 eV.", "Up to 8 eV, the mean ε₂ of the transitions between bands has local peaks of 74 at 0.4 eV and 43 at 1.4 eV. It is already over 1 at 0.3 eV, the lowest energy that is looked at, so no onset is given. A clear window, in which it stays under 1 just above the plasmon, is looked for only where the plasmon lies under 5 eV.", "The absorption of a small sphere of it in water has no strong, clear peak between 0.5 and 5 eV, but rises to 54 μm² per μm³ by 5 eV. The sphere's plasmon needs ε₁ near −3.5 and a small ε₂."]}, "run_times": {"this_property": ["r²SCAN single point with independent-particle optics (6 atoms, 8×8×8 k-mesh, 71 bands, k·p interpolation between the k-points): 22 s on 4 vCPUs (AMD EPYC)."]}}